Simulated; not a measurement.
{"formula": "Cu2PdSiTe4", "space_group": "I-42m", "property": "orbital make-up of the electronic states", "method": {"name": "r²SCAN+rVV10, with Löwdin's projections of the states", "program": "our DFT code", "known_error": "In our tests on 61 crystals, our DFT code and VASP agreed within 0.05 eV on a centre and 1 point on a share nine times in ten, but another choice of orbitals often changes a share by 10 to 60% of itself, and typically moves a centre by 0.1 eV, or by 0.3 for an early metal's d and 0.7 for a metal's p."}, "notes": ["Our DFT code projects the states on free atoms' orbitals, made orthogonal by Löwdin's method, and our own script averages over energy, so counts and shares are approximate.", "A shell's centre is the mean energy of the middle 80% of its filled states, over all its element's atoms, and its marks are the means around their 10% and 90% points. Its count includes its share of the bonds, so a formally empty shell has one too.", "Energies are from the Fermi level, and states are counted down to −12 eV, or −17 for Si 3p, Te 5s and Te 5p. A shell may have gaps between its marks, so its centre is a mean and needn't be a level. Weight in a distant band can pull a mark far out, and the centre too.", "Densities of states are of both spins, and are converged to about 5%, except beside narrow peaks and in dips. Those at the Fermi level are averaged over about 0.1 eV, so beside a steep edge they take in its tail.", "The rest of the states lies in shells that aren't named, such as most elements' outer s, or in no orbital, as between the atoms. Most metals' empty p shells aren't projected on, so their neighbours' counts and shares take in part of that weight.", "These states are calculated without spin–orbit coupling, which would split Te 5p."], "structure": {"cell": {"a": 6.024, "c": 11.351}, "sites": [["Cu", "4d", 0, 0.5, 0.25], ["Pd", "2a", 0, 0, 0], ["Si", "2b", 0, 0, 0.5], ["Te", "8i", 0.2446, 0.2446, 0.3715]], "relaxed_in": "r²SCAN+rVV10", "starting_structure": "a calculated one from the Alexandria database"}, "values": {"filled_shells": {"Cu 3d": {"electrons_per_atom": 9.8, "centre_eV": -2.76, "lower_mark_eV": -3.9, "upper_mark_eV": -1.6}, "Pd 4d": {"electrons_per_atom": 9.3, "centre_eV": -2.65, "lower_mark_eV": -4.3, "upper_mark_eV": -0.9}, "Si 3p": {"electrons_per_atom": 2.5, "centre_eV": null, "lower_mark_eV": null, "upper_mark_eV": -1.5}, "Te 5s": {"electrons_per_atom": 1.8, "centre_eV": -11.81, "lower_mark_eV": -12.9, "upper_mark_eV": -6.6}, "Te 5p": {"electrons_per_atom": 4.4, "centre_eV": -3.45, "lower_mark_eV": -5.8, "upper_mark_eV": -0.7}}, "states_at_the_fermi_level_per_eV_per_atom": 0.53, "mean_states_per_eV_per_atom_in_ranges_from_the_fermi_level": {"−1.5 to 0 eV": 0.62, "−0.3 to 0 eV": 0.42, "0 to 0.3 eV": 0.64, "0 to 1.5 eV": 0.17}, "shares_at_the_fermi_level_percent": {"Te 5p": 59, "Pd 4d": 20, "Cu 3d": 12, "Si 3p": 2, "Te 5s": 1, "the rest": 6}, "states_at_the_fermi_level_per_eV_per_atom_of_its_element": {"Cu 3d": 0.25, "Pd 4d": 0.85, "Si 3p": 0.099, "Te 5s": 0.014, "Te 5p": 0.63}}, "ground_state": {"method": "r²SCAN+rVV10", "program": "our DFT code", "energy_above_hull_meV_per_atom": 111, "magnetic_order": "none"}, "notes_on_the_results": {"notes": ["Part of Si 3p lies far down, among the s bands, which pull its lower mark down to −11.9 eV, and can pull its centre too, which comes out at −5.13 eV, so neither is given as a value.", "Within 1.5 eV of the Fermi level the density of states, per eV and atom and averaged over about 0.1 eV, is highest (1.05) at the lower end of that range. Unaveraged, it is under 0.002, as in a gap or a very light band, from about +0.77 to +1.37 eV."]}, "run_times": {"this_property": ["Our DFT code, r²SCAN+rVV10 single point with density of states (8 atoms, 7×7×7 k-mesh, 13×13×13 k-mesh for the density of states): 32 s on 16 vCPUs (AMD EPYC)."]}}